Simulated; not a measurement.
{"formula": "Ag2MgGaTe4", "space_group": "I-4", "property": "orbital make-up of the electronic states", "method": {"name": "r²SCAN+rVV10, with Löwdin's projections of the states", "program": "our DFT code", "known_error": "In our tests on 61 crystals, our DFT code and VASP agreed within 0.05 eV on a centre and 1 point on a share nine times in ten, but another choice of orbitals often changes a share by 10 to 60% of itself, and typically moves a centre by 0.1 eV, or by 0.3 for an early metal's d and 0.7 for a metal's p."}, "notes": ["Our DFT code projects the states on free atoms' orbitals, made orthogonal by Löwdin's method, and our own script averages over energy, so counts and shares are approximate.", "A shell's centre is the mean energy of the middle 80% of its filled states, over all its element's atoms, and its marks are the means around their 10% and 90% points. Its count includes its share of the bonds, so a formally empty shell has one too.", "Energies are from the Fermi level, and states are counted down to −12 eV, or −17 for Ga 4s, Ga 4p, Te 5s and Te 5p. A shell may have gaps between its marks, so its centre is a mean and needn't be a level. Weight in a distant band can pull a mark far out, and the centre too.", "Densities of states are of both spins, and are converged to about 5%, except beside narrow peaks and in dips. Those at the Fermi level are averaged over about 0.1 eV, so beside a steep edge they take in its tail.", "The rest of the states lies in shells that aren't named, such as most elements' outer s, or in no orbital, as between the atoms. Most metals' empty p shells aren't projected on, so their neighbours' counts and shares take in part of that weight.", "These states are calculated without spin–orbit coupling, which would split Te 5p."], "structure": {"cell": {"a": 6.318, "c": 12.472}, "sites": [["Ag", "2a", 0, 0, 0], ["Ag", "2c", 0, 0.5, 0.25], ["Mg", "2b", 0, 0, 0.5], ["Ga", "2d", 0, 0.5, 0.75], ["Te", "8g", 0.2382, 0.2564, 0.8705]], "relaxed_in": "r²SCAN+rVV10", "starting_structure": "a calculated one from the Alexandria database"}, "values": {"filled_shells": {"Ag 4d": {"electrons_per_atom": 9.8, "centre_eV": -3.8, "lower_mark_eV": -4.3, "upper_mark_eV": -2.1}, "Ga 4s": {"electrons_per_atom": 1.1, "centre_eV": -7.02, "lower_mark_eV": -11.5, "upper_mark_eV": -4.2}, "Ga 4p": {"electrons_per_atom": 1.9, "centre_eV": null, "lower_mark_eV": null, "upper_mark_eV": -1.5}, "Te 5s": {"electrons_per_atom": 1.8, "centre_eV": -10.87, "lower_mark_eV": -11.5, "upper_mark_eV": -7.8}, "Te 5p": {"electrons_per_atom": 4.7, "centre_eV": -2.19, "lower_mark_eV": -4.6, "upper_mark_eV": -0.4}}, "states_at_the_fermi_level_per_eV_per_atom": 0.7, "mean_states_per_eV_per_atom_in_ranges_from_the_fermi_level": {"−1.5 to 0 eV": 0.78, "−0.3 to 0 eV": 0.8, "0 to 0.3 eV": 0.39, "0 to 1.5 eV": 0.084}, "shares_at_the_fermi_level_percent": {"Te 5p": 80, "Ag 4d": 15, "Ga 4p": 1, "Te 5s": 1, "the rest": 4}, "states_at_the_fermi_level_per_eV_per_atom_of_its_element": {"Ag 4d": 0.41, "Ga 4s": 0.013, "Ga 4p": 0.05, "Te 5s": 0.007, "Te 5p": 1.12}}, "ground_state": {"method": "r²SCAN+rVV10", "program": "our DFT code", "energy_above_hull_meV_per_atom": 78, "magnetic_order": "none"}, "notes_on_the_results": {"notes": ["Part of Ga 4p lies far down, among the s bands, which pull its lower mark down to −10.8 eV, and can pull its centre too, which comes out at −4.71 eV, so neither is given as a value.", "Within 1.5 eV of the Fermi level the density of states, per eV and atom and averaged over about 0.1 eV, is highest (0.96) at −0.75 eV. It stays above half of that from −1.53 to +0.08 eV, which reaches beyond those 1.5 eV. Within 1.5 eV of the Fermi level it is lowest (0.000) at +1.15 eV."]}, "run_times": {"this_property": ["Our DFT code, r²SCAN+rVV10 single point with density of states (8 atoms, 7×7×7 k-mesh, 12×12×12 k-mesh for the density of states): 54 s on 16 vCPUs (AMD EPYC)."]}}